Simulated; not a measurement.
{"title": "HF turning OH into H₂O, on bare monoclinic ZrO₂(001) (after 1 HF)", "sort": "an anion's removal by an acid", "process": "chemical etching, by neutral molecules or atoms in a vacuum, with no ions, light or solvent", "equation": "*Zr + *OH + HF(g) → *Zr–F + H₂O(g)", "notation": "A star marks an atom that is bound to the rest of the solid, a dot a dangling bond, and (g) one molecule or atom in the gas. A cation is written with every halogen that touches it, shared ones included, and without its other anions, so that isn't its valence.", "surface": "bare monoclinic ZrO₂(001). The surface had already been through *Zr + *O + HF(g) → *Zr–F + *O–H. Each earlier step gave the lowest such product that a search found, whatever its barrier.", "molecules": ["HF, hydrogen fluoride"], "series": [{"series": "A molecule parts over two of the surface's atoms (the etchant: HF; the proton's relay: none; the earlier steps: 1 × HF on one anion; the atoms to which its halves are drawn: a cation and OH)", "what_changes": "the surface and its site", "here": "bare monoclinic ZrO₂(001); Zr and OH"}, {"series": "A molecule parts over two of the surface's atoms (the etchant: HX; the proton's relay: none; the surface: bare monoclinic ZrO₂(001); the earlier steps: 1 × HX on one O; the atoms to which its halves are drawn: Zr and OH)", "what_changes": "the halogen X", "here": "F"}], "method": {"slab": "The slab was cut from the bulk crystal, with 4 trilayers, of which the lowest is held. Its back is bare and relaxed. For this record DFT relaxed all but the 24 held atoms of the slab's 98 (Zr₃₂HO₆₄F), in a periodic cell of 10.26 by 10.46 Å at 90° (1.07 nm²) that is 25 Å high.", "dft": "Plane-wave PAW DFT, with a cutoff of 570 eV (around which the plane waves fade out), the Γ point alone, Gaussian smearing of 0.01 eV and a dipole correction. Each gas is one molecule in a box, at the same cutoff. Structures were converged on r²SCAN+rVV10's own forces, to 0.03 eV/Å unless a doubt says otherwise, by our optimiser, in which a learned potential only chooses the next point. Each energy is then a single point with a search for lower electronic states, magnetic ones included. The values in HSE06-D3(BJ), rev-vdW-DF2, RPBE and ωB97M-V are such single points on r²SCAN+rVV10's structures, and not those methods' own minima or saddles. RPBE has no dispersion term, so can put a state that dispersion binds, as it does a large adsorbed molecule, far too high.", "search": "Paths were searched with the potential PET-MAD (PET-MAD-S 1.6, learned from r²SCAN without spin), with D3(BJ) added. From 3 choices of reacting atoms it relaxed 108 poses with the bonds half made, tried to climb from 16 of them to saddles, and drove the bonds from 10 other starts, and found 5 paths, repeats included. The choices were of these sorts: over two bonded atoms; over two atoms that aren't bonded. 4 of the lowest paths were then tried in DFT. The record gives one that runs downhill from the gas if there is one, and otherwise the lowest, preferring those without side reactions. Each saddle has a negative curvature in DFT, and was followed down on both sides. A lower path, or another reaction altogether, may exist. Any barrier between the gas and the path's start wasn't searched for in DFT. Beside those counts, a second search from 27 new starts, with another learned potential, offered DFT two further paths. The path that is given came from it. DFT also relaxed another form of the surface before the step, which was built with the same rearrangement as in one of the step's products.", "zero_point_terms": "They are harmonic, from the vibrations of 15 atoms at and around the reacting bonds, with all the others held.", "warnings": "The optimiser's points go through the program's interface for dynamics, which can warn of a trajectory's energy whenever the search jumps to an unrelated structure. A real change of electronic state at a given structure shows against its single point, and is then listed as a doubt."}, "known_errors": ["This sort of step hasn't been checked against measurements. Where 17 saddles from the same search were set against experiments, mostly for small molecules on silicon and metals, r²SCAN+rVV10's energy from the gas was off by 0.38 eV on average (70% of their mean size), and too low in 16.", "In a random 44 steps with a whole barrier, a harder search from another seed moved that by a mean 0.04 eV (3%), and lowered no highest saddle by over 0.05 eV, but in two it found only a barrier 0.3 or 0.5 eV (5 or 48%) higher. Of eight with a partial or stray path, it lowered one by 1.05 eV (75% of those barriers' mean). Of 11 with no barrier, it gave a saddle in one. ", "Energies are electronic ones, extrapolated to no smearing, with no zero-point, thermal or entropy terms and no spin–orbit coupling. They hold for this slab and coverage, and the slab's size wasn't varied for this case.", "A surface that earlier steps prepared may not be in its lowest form. "], "doubts": ["Some of these results are doubtful; see the notes after them."], "reacting_bonds": {"mechanism_searched": "The molecule's F goes to Zr. Its H goes to OH, which leaves as H₂O.", "site_and_mechanism": "over two bonded atoms", "bonds_to_form": ["Zr81–F99", "O89–H100"], "bonds_to_break": ["F99–H100"], "bonds_free_to_break_or_stay": ["O89–Zr81", "O89–Zr86"]}, "outcome": "One saddle was found on the path. The step's largest rise is from the path's end to the products apart.", "values": [{"quantity": "barrier", "definition": "The energy of the saddle less that of the path's start.", "eV": {"r²SCAN+rVV10": 0.61, "HSE06-D3(BJ)": 0.64, "rev-vdW-DF2": 0.58, "RPBE": 0.53, "ωB97M-V": 0.7}, "agreement": "The slab's 4 methods with dispersion span 0.12 eV, or 20% of r²SCAN+rVV10's value.", "zero_point_term_to_add_eV": {"r²SCAN+rVV10": -0.07}}, {"quantity": "saddle's energy from the gas", "definition": "The energy of the saddle less that of the reactants apart. It's negative where the saddle lies below the gas's level.", "eV": {"r²SCAN+rVV10": -0.32, "HSE06-D3(BJ)": -0.12, "rev-vdW-DF2": -0.17, "RPBE": 0.26, "ωB97M-V": -0.14}, "agreement": "The slab's 4 methods with dispersion agree on the sign, and span 0.20 eV, or 62% of r²SCAN+rVV10's value. RPBE, without dispersion, has the opposite sign to r²SCAN+rVV10.", "zero_point_term_to_add_eV": {"r²SCAN+rVV10": 0.01}}, {"quantity": "reverse barrier", "definition": "The energy of the saddle less that of the path's end.", "eV": {"r²SCAN+rVV10": 0.78, "HSE06-D3(BJ)": 0.71, "rev-vdW-DF2": 0.73, "RPBE": 0.68, "ωB97M-V": 0.88}, "agreement": "The slab's 4 methods with dispersion span 0.17 eV, or 22% of r²SCAN+rVV10's value.", "zero_point_term_to_add_eV": {"r²SCAN+rVV10": -0.12}}, {"quantity": "largest rise", "definition": "Each method's own largest rise from one state to a later one, between the reactants and the products, among the states that it calculated. In r²SCAN+rVV10 it's from the path's end to the products apart. In r²SCAN+rVV10 its surface after the step lies 1.11 eV above the lowest product found, so a better way to the gas may need up to that much less.", "eV": {"r²SCAN+rVV10": 1.82, "HSE06-D3(BJ)": 1.72, "rev-vdW-DF2": 1.62, "RPBE": 0.98, "ωB97M-V": 1.81}, "agreement": "The slab's 4 methods with dispersion span 0.20 eV, or 11% of r²SCAN+rVV10's value.", "zero_point_term_to_add_eV": {"r²SCAN+rVV10": -0.12}}, {"quantity": "adsorption energy", "definition": "The energy of the path's start less that of the reactants apart. It's negative where the gas binds, before it reacts. Only places near the reacting sites were searched.", "eV": {"HSE06-D3(BJ)": -0.75, "rev-vdW-DF2": -0.74, "RPBE": -0.27, "ωB97M-V": -0.84}, "zero_point_term_to_add_eV": {"r²SCAN+rVV10": 0.08}}, {"quantity": "reaction energy", "definition": "The energy of the products apart less that of the reactants apart. It's negative where the step releases energy. The surface after was relaxed from this path's end, and may not be in its lowest form.", "eV": {"r²SCAN+rVV10": 0.72, "HSE06-D3(BJ)": 0.89, "rev-vdW-DF2": 0.72, "RPBE": 0.56, "ωB97M-V": 0.79}, "agreement": "The slab's 4 methods with dispersion agree on the sign, and span 0.17 eV, or 24% of r²SCAN+rVV10's value. RPBE, without dispersion, has the same sign as r²SCAN+rVV10.", "zero_point_term_to_add_eV": {"r²SCAN+rVV10": 0.01}}, {"quantity": "reaction energy to the lowest product found"}, {"quantity": "reaction energy before anything leaves", "definition": "The energy of the path's end less that of the reactants apart.", "eV": {"r²SCAN+rVV10": -1.1, "HSE06-D3(BJ)": -0.83, "rev-vdW-DF2": -0.9, "RPBE": -0.42, "ωB97M-V": -1.02}, "agreement": "The slab's 4 methods with dispersion agree on the sign, and span 0.27 eV, or 25% of r²SCAN+rVV10's value. RPBE, without dispersion, has the same sign as r²SCAN+rVV10.", "zero_point_term_to_add_eV": {"r²SCAN+rVV10": 0.13}}, {"quantity": "desorption energy of what leaves", "definition": "The energy of the products apart less that of the path's end. It includes the surface's relaxation afterwards, and no barrier to it was searched for. In r²SCAN+rVV10 its surface after the step lies 1.11 eV above the lowest product found, so a better way to the gas may need up to that much less.", "eV": {"r²SCAN+rVV10": 1.82, "HSE06-D3(BJ)": 1.72, "rev-vdW-DF2": 1.62, "RPBE": 0.98, "ωB97M-V": 1.81}, "agreement": "The slab's 4 methods with dispersion agree on the sign, and span 0.20 eV, or 11% of r²SCAN+rVV10's value. RPBE, without dispersion, has the same sign as r²SCAN+rVV10.", "zero_point_term_to_add_eV": {"r²SCAN+rVV10": -0.12}}, {"quantity": "reaction energy, from a lower form of the surface", "definition": "The reaction energy to the lowest product found, but counted from another form of the surface before the step, which lies 0.06 eV lower in r²SCAN+rVV10 (with Zr81–F97 and Zr88–O91 formed, and Zr86–O91 parted). This case's series take this value.", "eV": {"r²SCAN+rVV10": -0.32, "HSE06-D3(BJ)": -0.25, "rev-vdW-DF2": -0.3, "RPBE": -0.41, "ωB97M-V": -0.28}, "agreement": "The slab's 4 methods with dispersion agree on the sign, and span 0.07 eV, or 22% of r²SCAN+rVV10's value. RPBE, without dispersion, has the same sign as r²SCAN+rVV10."}], "rate_constants": {"about": "log₁₀ of rates in s⁻¹ over one saddle at one site, by harmonic transition-state theory. Each takes its method's energies, and r²SCAN+rVV10's quantum vibrations of the atoms that the zero-point terms cover, with those under 50 cm⁻¹ raised to that. The spread is that of the methods with dispersion. It isn't the whole error, since tunnelling, other paths, anharmonic motion and the other atoms' entropy are left out. None is given where a barrier is too low for the theory, or from a molecule that the method binds by under 3kT. They haven't been checked against measurements, and aren't rates of growth or etching.", "tables": [{"of": "From the gas over the saddle. It's for a free site and an ideal gas at 1 Torr, and holds while adsorbed molecules mostly desorb again. None is given where they would mostly fill the site. The products lie above this saddle, so the whole step can be far slower.", "rates": [{"celsius": 250, "log10_per_second": {"r²SCAN+rVV10": null, "HSE06-D3(BJ)": 3.7, "rev-vdW-DF2": 4.2, "RPBE": 0.1, "ωB97M-V": 4.0}}, {"celsius": 600, "log10_per_second": {"r²SCAN+rVV10": 4.4, "HSE06-D3(BJ)": 3.3, "rev-vdW-DF2": 3.6, "RPBE": 1.1, "ωB97M-V": 3.4}, "spread_in_decades": 1.1}]}, {"of": "From the path's start over the saddle. The molecule can desorb instead, so this doesn't rank gases by how readily they react. The products lie above this saddle, so the whole step can be far slower.", "rates": [{"celsius": 25, "log10_per_second": {"r²SCAN+rVV10": 3.5, "HSE06-D3(BJ)": 3.0, "rev-vdW-DF2": 4.1, "RPBE": 4.9, "ωB97M-V": 2.0}, "spread_in_decades": 2.1}, {"celsius": 250, "log10_per_second": {"r²SCAN+rVV10": 7.5, "HSE06-D3(BJ)": 7.3, "rev-vdW-DF2": 7.8, "RPBE": 8.3, "ωB97M-V": 6.7}, "spread_in_decades": 1.1}, {"celsius": 600, "log10_per_second": {"r²SCAN+rVV10": 9.7, "HSE06-D3(BJ)": 9.5, "rev-vdW-DF2": 9.9, "RPBE": null, "ωB97M-V": 9.2}, "spread_in_decades": 0.7}]}, {"of": "Backwards from the path's end over the saddle. The molecule can desorb instead, so this doesn't rank gases by how readily they react.", "rates": [{"celsius": 25, "log10_per_second": {"r²SCAN+rVV10": 1.6, "HSE06-D3(BJ)": 2.7, "rev-vdW-DF2": 2.3, "RPBE": 3.2, "ωB97M-V": -0.1}, "spread_in_decades": 2.8}, {"celsius": 250, "log10_per_second": {"r²SCAN+rVV10": 6.5, "HSE06-D3(BJ)": 7.1, "rev-vdW-DF2": 6.9, "RPBE": 7.4, "ωB97M-V": 5.5}, "spread_in_decades": 1.6}, {"celsius": 600, "log10_per_second": {"r²SCAN+rVV10": 9.1, "HSE06-D3(BJ)": 9.5, "rev-vdW-DF2": 9.4, "RPBE": 9.7, "ωB97M-V": 8.6}, "spread_in_decades": 0.9}]}]}, "notes": ["In the potential, 2 of the 5 paths that were found reached the product with no saddle."], "states": {"about": "All of these are r²SCAN+rVV10's, unless a key names another method. An atom's number is its place in the cell, and a bonded neighbour is any atom within about 1.3 times the sum of the covalent radii, which at a saddle can be a mere contact. Energies count from the surface before the step, with any arriving gas far away. An imaginary wavenumber is from DFT's curvature along a direction that the optimiser's model gave, so its size is a lower limit. Stiff vibrations are the harmonic ones above 1300 cm⁻¹, of the atoms around the reacting bonds alone. A slab's gap and edges are those of the whole thin slab at its k-points, surface states and underside included, so they aren't the material's own. Where a molecule has no bound empty level, its LUMO is a state of its box. The dipole is the whole cell's, and is positive where its positive end is on top.", "in_order": [{"state": "the surface before the step", "is": "a minimum", "lengths_Å": {"O89–Zr81": 2.09, "O89–Zr86": 2.21}, "stiff_vibrations_per_cm": [3703], "bonded_neighbours_Å": {"Zr81": "O93 2.00, O79 2.03, O89 2.09, O69 2.15, O73 2.15, O65 2.31", "Zr86": "O94 2.04, O78 2.07, O91 2.12, O73 2.15, O89 2.21, O70 2.25", "O89": "H98 0.97, Zr81 2.09, Zr86 2.21"}, "bader_charges_e": {"Zr81": 2.67, "Zr86": 2.69, "O89": -1.31}, "gap_eV": {"r²SCAN+rVV10": 3.96, "HSE06-D3(BJ)": 5.03}, "band_edges_from_the_vacuum_eV": {"r²SCAN+rVV10": {"highest_filled": -7.57, "lowest_empty": -3.62}, "HSE06-D3(BJ)": {"highest_filled": -8.31, "lowest_empty": -3.28}}, "dipole_e_Å": -0.15}, {"state": "the arriving gas", "is": "a molecule of HF", "lengths_Å": {"F99–H100": 0.92}, "stiff_vibrations_per_cm": [4095], "bonded_neighbours_Å": {"F99": "H100 0.92", "H100": "F99 0.92"}, "bader_charges_e": {"F99": -0.72, "H100": 0.72}, "homo_lumo_gap_eV": {"r²SCAN+rVV10": 9.73, "HSE06-D3(BJ)": 10.74}}, {"state": "the path's start", "is": "a minimum", "lengths_Å": {"Zr81–F99": 2.34, "O89–H100": 2.73, "F99–H100": 1.0, "O89–Zr81": 2.13, "O89–Zr86": 2.18}, "stiff_vibrations_per_cm": [2565, 3852], "bonded_neighbours_Å": {"Zr81": "O93 1.99, O79 2.07, O89 2.13, O73 2.17, O69 2.19, O65 2.35, F99 2.34", "Zr86": "O94 2.06, O78 2.07, O91 2.11, O73 2.14, O89 2.18, O70 2.24", "O89": "H98 0.96, Zr81 2.13, Zr86 2.18", "F99": "H100 1.00, Zr81 2.34", "H100": "F99 1.00"}, "bader_charges_e": {"Zr81": 2.69, "Zr86": 2.69, "O89": -1.29, "F99": -0.78, "H100": 0.76, "sum over the atoms from the gas": -0.03}, "gap_eV": {"r²SCAN+rVV10": 3.97, "HSE06-D3(BJ)": 5.04}, "dipole_e_Å": -0.02}, {"state": "the saddle", "is": "a saddle", "energy_eV": -0.32, "lengths_Å": {"Zr81–F99": 2.19, "O89–H100": 1.26, "F99–H100": 1.12, "O89–Zr81": 2.31, "O89–Zr86": 2.32}, "angles_deg": {"H100–F99–Zr81": 78, "O89–Zr81–F99": 61, "F99–H100–O89": 148, "Zr81–O89–H100": 71, "Zr86–O89–H100": 169}, "imaginary_wavenumber_per_cm": 458, "stiff_vibrations_per_cm": [1328, 1743, 3569], "bonded_neighbours_Å": {"Zr81": "O93 1.99, O79 2.04, O73 2.15, O69 2.17, O89 2.31, O65 2.35, F99 2.19", "Zr86": "O78 2.04, O94 2.05, O91 2.08, O73 2.11, O70 2.28, O89 2.32", "O89": "H98 0.98, Zr81 2.31, Zr86 2.32", "F99": "H100 1.12, Zr81 2.19", "H100": "F99 1.12"}, "bader_charges_e": {"Zr81": 2.68, "Zr86": 2.67, "O89": -1.31, "F99": -0.74, "H100": 0.68}, "gap_eV": {"r²SCAN+rVV10": 3.96, "HSE06-D3(BJ)": 5.04}, "dipole_e_Å": -0.26}, {"state": "the path's end", "is": "a minimum", "energy_eV": -1.1, "lengths_Å": {"Zr81–F99": 2.08, "O89–H100": 0.97, "F99–H100": 2.9, "O89–Zr81": 2.37, "O89–Zr86": 2.57}, "stiff_vibrations_per_cm": [1627, 3139, 3765], "bonded_neighbours_Å": {"Zr81": "O93 1.99, O79 2.09, O69 2.14, O73 2.17, O65 2.32, O89 2.37, F99 2.08", "Zr86": "O94 2.01, O78 2.03, O91 2.07, O73 2.13, O70 2.27, O89 2.57", "O89": "H100 0.97, H98 1.00, Zr81 2.37, Zr86 2.57", "F99": "Zr81 2.08, Zr87 2.28", "H100": "O89 0.97"}, "bader_charges_e": {"Zr81": 2.68, "Zr86": 2.65, "O89": -1.27, "F99": -0.77, "H100": 0.64}, "gap_eV": {"r²SCAN+rVV10": 3.97, "HSE06-D3(BJ)": 5.05}, "dipole_e_Å": 0.06, "other_bonds_since_the_reactants": "Zr58–O79 and Zr87–F99 formed"}, {"state": "the surface after the step", "is": "a minimum", "lengths_Å": {"Zr81–F99": 2.05}, "bonded_neighbours_Å": {"Zr81": "O93 1.97, O79 2.08, O73 2.12, O69 2.12, O65 2.34, F99 2.05", "Zr86": "O94 1.99, O78 2.00, O91 2.07, O73 2.10, O70 2.29", "F99": "Zr81 2.05, Zr87 2.26"}, "bader_charges_e": {"Zr81": 2.67, "Zr86": 2.62, "F99": -0.76}, "gap_eV": {"r²SCAN+rVV10": 3.94, "HSE06-D3(BJ)": 5.01}, "band_edges_from_the_vacuum_eV": {"r²SCAN+rVV10": {"highest_filled": -7.78, "lowest_empty": -3.84}, "HSE06-D3(BJ)": {"highest_filled": -8.52, "lowest_empty": -3.5}}, "dipole_e_Å": -0.29, "other_bonds_since_the_reactants": "Zr58–O79 and Zr87–F99 formed"}, {"state": "the leaving gas", "is": "a molecule of H₂O", "lengths_Å": {"O89–H100": 0.96}, "stiff_vibrations_per_cm": [1642, 3813, 3913], "bonded_neighbours_Å": {"O89": "H100 0.96, H98 0.96", "H100": "O89 0.96"}, "bader_charges_e": {"O89": -1.14, "H100": 0.57}, "homo_lumo_gap_eV": {"r²SCAN+rVV10": 7.22, "HSE06-D3(BJ)": 7.97}}]}, "structures": {"about": "Positions in Å of the reacting groups and the atoms that hold them, with the vacuum along +z. The minima and saddles are r²SCAN+rVV10's. The slab is periodic in its plane, so two bonded atoms may be printed a cell apart.", "the path's start": "O65 0.84 3.71 13.23; O69 2.97 1.24 13.32; O70 2.88 6.40 13.39; O73 3.36 3.81 13.79; O78 5.22 6.81 14.33; O79 0.33 1.45 14.23; Zr81 2.02 2.48 14.85; Zr86 3.92 5.41 15.11; Zr87 -1.04 0.29 15.08; O89 2.44 4.15 16.09; O91 5.61 4.24 15.63; O93 3.02 1.15 15.93; O94 2.82 6.90 15.97; H98 2.03 4.37 16.93; F99 0.52 2.41 16.65; H100 -0.07 3.23 16.68", "the saddle": "O65 0.86 3.71 13.24; O69 2.98 1.24 13.30; O70 2.89 6.38 13.38; O73 3.37 3.80 13.85; O78 5.23 6.78 14.33; O79 0.34 1.45 14.26; Zr81 2.03 2.43 14.84; Zr86 3.97 5.37 15.12; Zr87 -1.04 0.27 15.08; O89 2.39 4.16 16.32; O91 5.60 4.19 15.68; O93 3.14 1.18 15.90; O94 2.76 6.81 15.96; H98 1.80 4.93 16.45; F99 0.92 2.46 16.73; H100 1.63 3.32 16.86", "the path's end": "O65 0.81 3.63 13.28; O69 3.11 1.19 13.28; O70 2.92 6.38 13.37; O73 3.29 3.78 13.88; O78 5.27 6.78 14.34; O79 0.58 1.02 13.81; Zr81 1.98 2.27 14.74; Zr86 4.02 5.38 15.08; Zr87 -0.87 0.36 15.09; O89 2.36 3.92 16.41; O91 5.54 4.14 15.76; O93 3.16 1.16 15.90; O94 2.78 6.70 15.97; H98 1.51 4.38 16.62; F99 0.40 1.98 16.07; H100 2.65 3.43 17.19"}, "notes_on_the_results": {"doubts": ["Another proposed path, which might be lower, came to nothing in DFT. It reacted in another way first.", "One of the potential's lowest adsorbed complexes reacted as DFT relaxed it, by this step or another, so there may be a way with no barrier."]}, "run_times": ["search for the lowest product with the learned potential PET-MAD and D3(BJ) (98 atoms): 446 s on 16 vCPUs (AMD EPYC).", "r²SCAN+rVV10 relaxation, with the learned potential PET-MAD choosing the steps, 8 runs (96 to 100 atoms): 32 to 179 s each on 16 vCPUs (AMD EPYC, Intel Xeon, Intel Xeon 6975P-C).", "r²SCAN+rVV10 single point, with a search for lower electronic states, 11 runs (96 to 100 atoms): 43 to 191 s each on 16 vCPUs (AMD EPYC, AMD EPYC 9755, Intel Xeon).", "r²SCAN+rVV10 relaxation of a molecule in the DFT code, with the learned potential PET-MAD choosing the steps, 2 runs (2 to 3 atoms): 11 to 40 s each on 8 vCPUs (AMD EPYC, AMD EPYC 9755).", "r²SCAN+rVV10 single point of a molecule in the DFT code, with a search for lower electronic states, 2 runs (2 to 3 atoms): 17 to 38 s each on 8 vCPUs (AMD EPYC, AMD EPYC 9755).", "relaxations with the learned potential PET-MAD and D3(BJ) (98 atoms): 213 s on 8 vCPUs (AMD EPYC).", "search for the step's paths with the learned potential PET-MAD and D3(BJ) (100 atoms): 2,954 s on 16 vCPUs (AMD EPYC).", "starts for a second search with the learned potential PET-MAD and D3(BJ) (100 atoms): 343 s on 8 vCPUs (AMD EPYC).", "searches for saddles and their ends with a learned potential, and not DFT (100 atoms): 85 s on one shared H100.", "single points on a second search's paths with the learned potential PET-MAD and D3(BJ) (100 atoms): 144 s on 4 vCPUs (Intel Xeon).", "r²SCAN+rVV10 search for saddles and their ends in the DFT code, with the learned potential PET-MAD choosing the steps (100 atoms): 2,660 s on 16 vCPUs (Intel Xeon).", "rev-vdW-DF2 single point, with a search for lower electronic states, 3 runs (97 to 98 atoms): 30 to 241 s each on 16 vCPUs (AMD EPYC, Intel Xeon).", "RPBE single point, with a search for lower electronic states, 3 runs (97 to 98 atoms): 34 to 82 s each on 16 vCPUs (Intel Xeon).", "HSE06-D3(BJ) single point, with a search for lower electronic states, 2 runs (97 to 98 atoms): 16 to 26 s each on one H100.", "ωB97M-V single point, with a search for lower electronic states, 2 runs (97 to 98 atoms): 42 to 47 s each on one H100.", "rev-vdW-DF2 single point of a molecule in the DFT code, with a search for lower electronic states, 2 runs (2 to 3 atoms): 9 to 21 s each on 8 vCPUs (AMD EPYC, AMD EPYC 9755).", "RPBE single point of a molecule in the DFT code, with a search for lower electronic states, 2 runs (2 to 3 atoms): 6 to 11 s each on 8 vCPUs (AMD EPYC, AMD EPYC 9755).", "HSE06-D3(BJ) single point of a molecule in the DFT code, with a search for lower electronic states, 2 runs (2 to 3 atoms): 12 to 20 s each on 8 vCPUs (AMD EPYC, AMD EPYC 9755).", "ωB97M-V single point of a molecule in the DFT code, with a search for lower electronic states, 2 runs (2 to 3 atoms): 30 to 104 s each on 8 vCPUs (AMD EPYC, Intel Xeon).", "HSE06-D3(BJ) single point, with a search for lower electronic states (98 atoms): 283 s on 16 vCPUs (AMD EPYC).", "ωB97M-V single point, with a search for lower electronic states (98 atoms): 2,286 s on 16 vCPUs (Intel Xeon).", "rev-vdW-DF2 single points on 4 structures in the DFT code, with a search for lower electronic states (100 atoms): 209 s on 16 vCPUs (Intel Xeon).", "RPBE single points on 4 structures in the DFT code, with a search for lower electronic states (100 atoms): 180 s on 16 vCPUs (Intel Xeon).", "HSE06-D3(BJ) single points on 4 structures in the DFT code, with a search for lower electronic states (100 atoms): 2,576 s on 16 vCPUs (AMD EPYC 9755).", "ωB97M-V single points on 4 structures in the DFT code, with a search for lower electronic states (100 atoms): 5,725 s on 16 vCPUs (Intel Xeon).", "r²SCAN+rVV10 force constants by finite differences in the DFT code, 5 runs (97 to 100 atoms): 766 to 1,162 s each on 16 vCPUs (AMD EPYC 9755, Intel Xeon, Intel Xeon 6975P-C).", "r²SCAN+rVV10 force constants by finite differences in the DFT code, 2 runs (2 to 3 atoms): 25 to 80 s each on 8 vCPUs (AMD EPYC, AMD EPYC 9755)."]}